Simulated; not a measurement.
{"formula": "La4Cu6MgS10", "space_group": "P-1", "property": "large polarons", "method": {"name": "r²SCAN, by Fröhlich's model and Feynman's solution of it, from the band masses, the Born charges and the vibrations at Γ", "program": "dft", "known_error": "In our tests on six simple semiconductors and halides, the electrons' coupling lay within 20% of the value that follows from measurements in five (listed by Devreese, arXiv:cond-mat/0004497) and was half of it in CuCl (whose measured phonon we took from memory), and holes, edges of d or f bands and compounds of Pb, Bi or Po weren't tested."}, "notes": ["Masses are in electron masses, at the polar phonons' energy from each band edge, and α is the Fröhlich coupling. The model leaves out short-range forces, which can trap a carrier whatever its α.", "Here k is in the reciprocal vectors of the cell that is given.", "The remaining notes are on the crystal's structure and ground state.", "r²SCAN puts Cu's and Ag's filled d levels too high, so such a compound's gap is typically 0.6 to 1.1 eV too narrow, and can close."], "values": {"electron_frohlich_coupling": 1.41, "electron_polaron_binding_meV": 46, "electron_polaron_mass_m_e": 1.3, "hole_frohlich_coupling": 1.51, "hole_polaron_binding_meV": 49, "hole_polaron_mass_m_e": 1.6, "mean_longitudinal_polar_phonon_meV": 32}, "structure": {"cell": {"a": 6.612, "b": 7.306, "c": 8.825, "alpha": 83.71, "beta": 74.27, "gamma": 90}, "sites": [["La", "2i", 0.2231, 0.4269, 0.672], ["La", "2i", 0.4409, 0.0902, 0.2529], ["Cu", "2i", 0.0577, 0.8399, 0.5503], ["Cu", "2i", 0.1666, 0.4044, 0.0735], ["Cu", "2i", 0.2795, 0.7014, 0.1556], ["Mg", "1a", 0, 0, 0], ["S", "2i", 0.0311, 0.9123, 0.2838], ["S", "2i", 0.18, 0.4067, 0.3317], ["S", "2i", 0.182, 0.6921, 0.919], ["S", "2i", 0.3697, 0.2049, 0.9259], ["S", "2i", 0.4104, 0.7707, 0.4996]], "relaxed_in": "r²SCAN", "starting_structure": "a guess, made by putting other elements into another crystal's structure, and relaxing or resizing it with learned potentials"}, "ground_state": {"method": "r²SCAN", "program": "dft", "energy_above_hull_meV_per_atom": 5, "magnetic_order": "none"}, "notes_on_the_results": {"notes": ["ε∞ is 8.13 and ε₀ is 18.3, and 1/ε∞ − 1/ε₀, as a mean over directions, is 0.0684. The longitudinal polar modes that screen most lie between 22 and 38 meV.", "Electrons, at a point near k = (0.17, 0, −0.33): the conductivity mass is 1.0, and α uses ⟨√m⟩² = 0.98. Summed over the polar modes, α is 1.41, and with a mean phonon of 32 meV the length √(ħ/2mω) is 11.0 Å. The polaron is bound by 46.2 meV, and its mass is 1.3. Another valley at a point near k = (0.41, 0.43, 0.21), 0.06 eV further from the gap, is left out.", "Holes, at Γ: the conductivity mass is 1.1, and α uses ⟨√m⟩² = 1.1. Summed over the polar modes, α is 1.51, and with a mean phonon of 32 meV the length √(ħ/2mω) is 10.3 Å. The polaron is bound by 49.4 meV, and its mass is 1.6. With the band's anisotropy, the coupling adds to the polaron's mass, to first order, as α = 1.73 would in a round band. By direction and band, the masses run from about 0.46 to 1.9 or more, so one mass stands for them only roughly.", "Each band within 0.12 eV of an edge is calculated out to 0.4 Å⁻¹ from it, and interpolated smoothly between the calculated directions. The conductivity mass is from the carriers' mean squared speed in those bands, by Boltzmann's weights. Their kT is set to two fifths of the phonons' energy, so that a parabolic band's current would be carried at that energy.", "For the coupling and the range of masses, a band is taken as a parabola in each direction, which understates α and the polaron's mass where it flattens further out. Where it doesn't reach the phonons' energy, the parabola is fitted where it comes nearest to that, and is rough. In the coupling, a split-off band counts by its Boltzmann factor at 300 K, or is left out if it's over 0.04 eV away and flat in some direction. A polaron's mass is the conductivity mass times the factor that Feynman's whole solution gives for the ellipsoid that best fits its band."]}, "run_times": {"this_property": ["r²SCAN DFPT Γ-point phonons, permittivity and Born charges with their ground state (21 atoms, 48 k-points, further k-points of its own for the field's response): 97 s on 16 vCPUs (AMD EPYC).", "r²SCAN single point with band energies, 5 runs (21 atoms, 30 k-points): from 17 s (bands at 45 k-points) to 3.1 min (bands at 393 k-points) on 16 vCPUs (Intel Xeon), summing to 4.7 min.", "r²SCAN single point with band energies (21 atoms, 30 k-points, bands at 1 k-point): 10 s on 4 vCPUs (AMD EPYC).", "Together these used 1.7 vCPU-hours."]}}